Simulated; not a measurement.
{"step": "CH3CHO* → CH3CO* + H*", "face": "Rh(111)", "about": "Part of a network of reactions for the thermal atomic layer deposition of Rh on itself. The slab was cut from the crystal at rev-vdW-DF2's lattice (a = 3.811 Å), and is 6.6 Å thick, with its lowest 50% of atoms held. In rev-vdW-DF2's tests of this slab with Cl, CO and an adatom, a finer k-mesh than the energies' moved an energy of adsorption by up to 0.01 eV (0.6%), a wider cell (where the site was the same) by 0.04 eV (2.1%), and more held layers by 0.06 eV (3.0%), where the percentages are of those energies' mean size. The clean slab has no moment in rev-vdW-DF2, but r²SCAN+rVV10 has a magnetic state that is 3 meV an atom lower, which isn't used.", "method": "Plane-wave PAW DFT in our DFT code. rev-vdW-DF2 made the structures and vibrations, from starts that learned potentials proposed, and r²SCAN+rVV10, optB88-vdW and RPBE are single points on those structures. optB88-vdW is close kin to rev-vdW-DF2, so their agreement shows little, and RPBE has no dispersion, so it binds large fragments too weakly. A star marks what is adsorbed. Each fragment is alone in its cell on a clean face, where a film that grows is crowded and rough. Energies are electronic, with no zero-point energy unless they say so. The slab is Rh64, with its lowest 32 atoms held, in a cell of 1.01 nm² by 25 Å, with a dipole correction. Its k-mesh is 2×2 shifted for structures and 3×3 shifted for energies, which are extrapolated from a Gaussian smearing of 0.2 eV. Each energy had a search for lower electronic states. rev-vdW-DF2's also tested for a magnet, and the other methods have spin only where it found one. Wavenumbers are with the slab held still, so by the reduced mass the stretch of a bond to one of its atoms is too low, by up to about half where that atom is much the lighter. Reactants and products are each at their lowest found, and apart, from runs that aren't among those timed here. Free molecules and solids were relaxed in rev-vdW-DF2 too, in cells and meshes of their own, and each method has one cutoff for them and the slab. Atoms count as bonded within 1.22 times the sum of their covalent radii plus 0.1 Å, and hollows of different stacking aren't told apart.", "search": "The learned potential PET-MAD began 18 scans and 40 guesses with the bonds half made, and refined the lowest, which it also tried at 24 other places. Another learned potential climbed from 32 copies of the lowest tops. DFT tried 2 of the lowest paths, and a lower one may exist. Moves between sites and conformers are taken to be faster than the step. One calculator jumped between all these structures, which is the likely cause of any warning on its trajectory's energy.", "known_errors": ["Against 15 barriers of small molecules on Ru, Rh, Ir and NiAl, derived from measurements (three are those of functionals that match molecular beams, one of them RPBE), the mean absolute error was 0.41 eV (46% of the mean size) in rev-vdW-DF2, 0.50 (55%) in r²SCAN+rVV10, 0.35 (39%) in optB88-vdW and 0.16 (18%) in RPBE. On average rev-vdW-DF2 put the 7 from the gas 0.56 eV (77%) too low, the 5 splittings on the surface 0.29 eV (31%) too low and the 3 recombinations 0.28 eV (22%) too high. In rev-vdW-DF2, 29 differences between them of over 0.2 eV (0.87 on average) were 58% off, and 86% had the right sign. So rev-vdW-DF2 missed our pass mark (0.2 eV and 25%, with differences under 50% off and 85% right in sign). RPBE met it. Trends between faces are barely tested. No measured case had a halogen, a precursor or a large ligand, or was on Mo or a silicide.", "A random 162 steps were searched again on PET-MAD alone, about three times as hard and from another seed. In rev-vdW-DF2 its top was over 0.1 eV lower (about 14% of a typical barrier) in 24, and that much higher in 11. Only 10 of the lower ones were converged saddles that lead to the products, and those were at most 0.5 eV lower.", "As a test of the program alone, VASP made r²SCAN+rVV10 single points on the same structures for 1099 steps of smaller fragments without spin. Its barriers differed from our DFT code's by a mean 0.004 eV (0.6% of their mean size), and by at most 0.03."], "outcome": "The top is a saddle that was converged on DFT's forces, with a negative curvature along its mode. DFT relaxations from its two sides gave the structures before and after it. Those could stop at 0.05 eV/Å, so either may be a shelf and no true minimum. The saddle's mode hardly changes the reacting C–H distance, so it's mainly another motion, such as a turn, a slide or an approach to the slab.", "top_above_the_reactants_eV": {"r²SCAN+rVV10": 0.27, "optB88-vdW": 0.25, "RPBE": 0.15}, "top_above_the_free_molecule_eV": {"r²SCAN+rVV10": -1.01, "optB88-vdW": -0.75, "RPBE": 0.17, "signs": "differ, but only by RPBE's"}, "reaction_energy_eV": {"rev-vdW-DF2": -0.64, "r²SCAN+rVV10": -0.7, "optB88-vdW": -0.59, "signs": "agree"}, "rates": {"about": "By transition-state theory, at kT/h over the highest in free energy of the top and the two sides, with no tunnelling, diffusion or count of equivalent paths. Where two fragments meet, a constant is per site, and is to be multiplied by both coverages. The adsorbate's atoms vibrate harmonically on a rigid slab, with imaginary modes and those under 50 cm⁻¹ raised to that, which understates the entropy of what is loosely bound.", "°C": [200, 300, 400], "forward": {"rev-vdW-DF2_zero_point_change_to_the_top_eV": -0.07, "rev-vdW-DF2_prefactor_over_the_top_at_300_°C_per_s": "2.5e+13", "log10_rate_constant_per_s": {"rev-vdW-DF2": [11.5, 11.9, 12.2], "r²SCAN+rVV10": [11.3, 11.7, 12.0], "optB88-vdW": [11.4, 11.8, 12.1], "RPBE": [12.5, 12.7, 12.9], "range": [1.2, 1.0, 0.9], "range_without_RPBE": [0.2, 0.2, 0.2]}}, "backward": {"rev-vdW-DF2_zero_point_change_to_the_top_eV": 0.05, "rev-vdW-DF2_prefactor_over_the_top_at_300_°C_per_s": "4.3e+12", "log10_rate_constant_per_s": {"rev-vdW-DF2": [2.6, 4.4, 5.6], "r²SCAN+rVV10": [1.8, 3.7, 5.0], "optB88-vdW": [3.0, 4.7, 5.9], "RPBE": [2.4, 4.2, 5.5], "range": [1.2, 1.0, 0.9], "range_without_RPBE": [1.2, 1.0, 0.9]}}, "from_the_gas": {"about": "Of an ideal gas that is trapped at every collision, and then either leaves or takes this step, on 15 sites a nm².", "collisions_per_site_and_s_at_10_Pa": [12000.0, 11000.0, 10000.0], "log10_chance_per_collision": {"rev-vdW-DF2": [0.0, 0.0, 0.0], "r²SCAN+rVV10": [0.0, 0.0, 0.0], "optB88-vdW": [0.0, 0.0, 0.0], "RPBE": [-6.2, -5.8, -5.5], "range": [6.2, 5.8, 5.5], "range_without_RPBE": [0.0, 0.0, 0.0]}}}, "in_rev-vdW-DF2": {"apart": {"CH3CHO*": "C to 1 Rh; O to 2 Rh", "CH3CO*": "C to 1 Rh; O to 1 Rh", "H*": "H to 3 Rh"}, "along_the_path": {"before": {"parting_C5–H6_Å": 1.11, "bonded": "C to 1 Rh; O to 2 Rh"}, "top": {"eV_against_the_top_on_the_structures_mesh": 0.0, "parting_C5–H6_Å": 1.16, "bonded": "C to 1 Rh; O to 1 Rh"}, "after": {"eV_against_the_top_on_the_structures_mesh": -0.79, "parting_C5–H6_Å": 2.51, "bonded": "C to 1 Rh; H to 3 Rh; O to 1 Rh"}}, "at_the_top": {"bonds_to_the_slab_Å": {"C5–Rh(s)": [2.12], "O7–Rh(s)": [2.05]}, "own_bonds_Å": {"C1–H2": 1.1, "C1–H3": 1.1, "C1–H4": 1.1, "C1–C5": 1.5, "C5–H6": 1.16, "C5–O7": 1.31}, "bader_charge_e": -0.27, "bader_charges_e": {"C1": 0.02, "H2": 0.03, "H3": 0.03, "H4": 0.03, "C5": 0.58, "H6": 0.04, "O7": -0.99}, "work_function_eV": {"clean": 5.43, "with_it": 5.01}, "d_band_centre_of_the_bonded_atoms_when_clean_eV": -1.77, "largest_move_of_a_slab_atom_Å": 0.14, "wavenumbers_cm-1": "239i 61 90 156 183 227 303 531 641 892 990 1070 1118 1295 1335 1406 1410 2312 2916 2976 3030", "structure_Å": "C1 0.00 0.00 3.08; H2 0.41 0.15 4.10; H3 -0.75 0.79 2.90; H4 -0.48 -0.98 3.03; C5 1.12 0.10 2.08; H6 1.78 -0.85 1.98; O7 1.76 1.24 2.02; Rh(s) 0.95 -0.73 0.14; Rh(s) 2.34 1.58 0.09"}}, "notes": ["No barrier was sought between the gas and its adsorbed state."], "run_times": ["a search for a fragment's poses with the learned potential PET-MAD (71 atoms): 373 s on 16 vCPUs (AMD EPYC).", "a search for a step's saddles with the learned potential PET-MAD (71 atoms): 1,047 s on 16 vCPUs (AMD EPYC).", "rev-vdW-DF2 search for a saddle and its ends in our DFT code, with the learned potential PET-MAD choosing the steps, 2 runs (71 atoms): 198 to 826 s each on 16 vCPUs (AMD EPYC).", "rev-vdW-DF2 relaxation of a slab in our DFT code (64 atoms): 27 s on 16 vCPUs (AMD EPYC).", "rev-vdW-DF2 single point on a slab in our DFT code, with a search for lower electronic states, 3 runs (64 to 71 atoms): 18 to 575 s each on 16 vCPUs (AMD EPYC).", "r²SCAN+rVV10 single point on a slab in our DFT code, with a search for lower electronic states, 2 runs (64 to 71 atoms): 101 to 234 s each on 16 vCPUs (AMD EPYC).", "optB88-vdW single point on a slab in our DFT code, with a search for lower electronic states, 2 runs (64 to 71 atoms): 40 to 90 s each on 16 vCPUs (AMD EPYC).", "RPBE single point on a slab in our DFT code, with a search for lower electronic states, 2 runs (64 to 71 atoms): 29 to 80 s each on 16 vCPUs (AMD EPYC).", "searches for saddles and their ends with a learned potential, and not DFT (71 atoms): 15 s on one shared H100.", "rev-vdW-DF2 force constants of an adsorbate by finite differences in our DFT code, 2 runs (71 atoms): 393 to 585 s each on 16 vCPUs (AMD EPYC)."]}